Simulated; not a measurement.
{"formula": "CsCdZnF6", "space_group": "Imma", "property": "relaxed structure and formation energy", "method": {"name": "r²SCAN", "program": "dft", "known_error": "On oxides and halides in our tests, it missed measured formation enthalpies by 0.07 eV per atom and volumes by 1% on average. Its competing phases and elements may have used any of our builds. Put on one zero, their energies agreed within 0.13 meV per atom in nine of ten, but about one magnetic run in fifty ended in another state."}, "notes": ["A learned potential took the relaxation's first steps, and DFT finished it. No distortion of lower symmetry was looked for, except any that an order of spins or orbitals brings, so the crystal may be unstable against one.", "The hull is built from a list of measured and predicted phases of these elements, in the same method. Most of those were relaxed by a learned potential and then loosely by DFT, which in a few left the potential's cell as it was.", "The states at the Fermi level are averaged over about 0.1 eV.", "A label such as F1 counts that element's sites, in the structure's order.", "The formation energy is relative to bcc Cs, hcp Cd, hcp Zn and F₂ molecules.", "Our list of phases has no other structure of this formula, so none was compared.", "Without a U, r²SCAN can turn an insulating oxide or halide with moments into a metal.", "r²SCAN can give a metal moments that are too large, or that the real one lacks, and can choose the wrong order."], "structure": {"cell": {"a": 7.63, "b": 7.676, "c": 10.411}, "sites": [["Cs", "4e", 0, 0.25, 0.601], ["Cd", "4a", 0, 0, 0], ["Zn", "4c", 0.25, 0.25, 0.25], ["F", "4e", 0, 0.25, 0.2834], ["F", "4e", 0, 0.25, 0.9033], ["F", "16j", 0.2257, 0.0721, 0.1205]], "relaxed_in": "r²SCAN", "before_relaxation": {"source": "a calculated one from the Alexandria database", "space_group": "Imma", "cell": {"a": 7.707, "b": 7.842, "c": 10.712}, "sites": [["Cs", "4e", 0, 0.25, 0.6048], ["Cd", "4a", 0, 0, 0], ["Zn", "4c", 0.25, 0.25, 0.25], ["F", "4e", 0, 0.25, 0.2901], ["F", "4e", 0, 0.25, 0.9049], ["F", "16j", 0.2225, 0.07, 0.1215]]}}, "values": {"formation_energy_eV_per_atom": -2.398, "energy_above_hull_meV_per_atom": 22, "cohesive_energy_eV_per_atom": 3.34, "band_gap_eV": 0.0, "states_at_fermi_level_per_eV_per_atom": 0.25, "unenhanced_sommerfeld_coefficient_mJ_per_K2_per_mol_of_atoms": 0.59, "density_g_per_cm3": 4.63, "volume_Å3_per_atom": 16.94, "magnetic_order": "ferromagnetic", "kind_of_order_is_decided_in_this_method": true, "net_moment_μB_per_formula_unit": 1.0, "dimensions_of_bonding": 3, "is_polar": false, "nearest_neighbours_Å": {"Zn–F": 1.93, "Cd–F": 2.17, "Cs–F": 3.15}, "neighbours": {"Cs": "10 F at 3.15 to 3.40 Å [2 more F at 3.82 Å]", "Cd": "6 F (2 at 2.17 and 4 at 2.20 Å) [CdF₆ octahedron, angles 77 to 103°]", "Zn": "6 F (4 at 1.93 and 2 at 1.94 Å) [ZnF₆ octahedron]", "F1": "2 Zn at 1.94 Å (159° apart) and 1 Cs at 3.31 Å", "F2": "2 Cd at 2.17 Å (125° apart) and 1 Cs at 3.15 Å", "F3": "1 Zn at 1.93 Å, 1 Cd at 2.20 Å (Zn–F–Cd 131°) and 2 Cs at 3.25 and 3.40 Å"}, "shortest_distances_of_other_pairs_Å": {"Cd–Zn": 3.75, "Zn–Zn": 3.81, "Cd–Cd": 3.84}, "lowest_mixture_of_other_formulas": [{"formula": "CsZn2F6", "space_group": "Fd-3m", "share_of_atoms": 0.5, "formation_energy_eV_per_atom": -2.483, "structure_is_by_analogy": true}, {"formula": "CdF2", "space_group": "Fm-3m", "share_of_atoms": 0.25, "formation_energy_eV_per_atom": -2.495, "structure_is_from": "the Materials Project"}, {"formula": "CsCdF3", "space_group": "Pm-3m", "share_of_atoms": 0.139, "formation_energy_eV_per_atom": -2.729, "structure_is_from": "the Materials Project"}, {"formula": "CsF3", "space_group": "R-3m", "share_of_atoms": 0.111, "formation_energy_eV_per_atom": -1.58, "structure_is_from": "our own calculations"}], "energy_above_that_mixture_meV_per_atom": 22}, "notes_on_the_results": {"notes": ["Through its 6 F, Cd shares corners with 2 Cd (Cd–F–Cd 125°) and 4 Zn. Through its 6 F, Zn shares corners with 4 Cd and 2 Zn (Zn–F–Zn 159°). That count leaves out Cs.", "It has no gap, as the valence and conduction bands overlap, by at least 0.47 eV."]}, "run_times": {"relaxation_and_ground_state": ["The learned potential PET-MAD, first guess at the structure, which DFT may not use (18 atoms): 10 s on 4 vCPUs (AMD EPYC).", "r²SCAN single point, 4 runs (18 atoms): from 21 s (4×4×4 k-mesh, light settings) to 33 s (4×4×4 k-mesh, spin-polarised, light settings) on 4 vCPUs (Intel Xeon), summing to 1.9 min.", "r²SCAN single point, 11 runs (spin-polarised): from 15 s (36 atoms, 32 k-points, light settings) to 4.5 min (72 atoms, 96 k-points) on 16 vCPUs (Intel Xeon), summing to 9.9 min.", "r²SCAN relaxation, 2 runs (spin-polarised): 24 s (36 atoms, 64 k-points, 4 steps) and 25 s (18 atoms, 5×5×5 k-mesh, 6 steps) on 16 vCPUs (Intel Xeon).", "r²SCAN single point with band energies, 2 runs (18 atoms, 384 k-points, spin-polarised): 30 s (bands at 24 k-points) and 52 s (bands at 153 k-points) on 16 vCPUs (Intel Xeon).", "Together these used 3.4 vCPU-hours."]}}